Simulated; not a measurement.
{"formula": "Rb3GdI4Br2", "space_group": "C2", "property": "band gap", "method": {"name": "HSE06, without phonons or spin–orbit coupling, but for the values that name the coupling", "program": "dft", "known_error": "In our tests on ten ionic halides to which it gave 4 to 6 eV, HSE06 was 1.1 to 2.6 eV narrower than the measured band gap."}, "notes": ["The least direct gap is taken within one spin.", "That is with the moments along c, and is only an estimate, since a magnet's band edges may be other states in the two methods.", "Coordinates of k are in the reciprocal axes of the conventional cell.", "The remaining notes are on the crystal's structure and ground state.", "r²SCAN+rVV10 can choose the wrong magnetic order, or give one to a crystal that really has none."], "caution": "The crystal's structure or ground state is in some doubt; see the notes after the results.", "structure": {"cell": {"a": 8.716, "b": 14.293, "c": 8.347, "beta": 111.93}, "sites": [["Rb", "2a", 0, 0, 0], ["Rb", "2a", 0, 0.3258, 0], ["Rb", "2b", 0, 0.8676, 0.5], ["Gd", "2a", 0, 0.6531, 0], ["I", "4c", 0.1891, 0.6596, 0.7548], ["I", "4c", 0.2322, 0.8021, 0.2366], ["Br", "4c", 0.2211, 0.5143, 0.1998]], "relaxed_in": "r²SCAN+rVV10", "starting_structure": "a calculated one, made by putting other elements into a structure from the Materials Project or the Crystallography Open Database and relaxing it with the learned potential PET-OMat"}, "values": {"band_gap_eV": 4.52, "gap_type": "indirect, but nearly direct", "valence_top_at": "Γ", "conduction_bottom_at": "zone-boundary point k = (0.5, 0.5, −0.5)", "least_direct_gap_eV": 4.55, "least_direct_gap_at": "zone-boundary point k = (0.5, 0.5, −0.5)", "band_gap_with_spin_orbit_eV": 4.12}, "ground_state": {"method": "r²SCAN+rVV10", "program": "dft", "energy_above_hull_meV_per_atom": 68, "band_gap_eV": 2.86, "band_gap_with_spin_orbit_eV": 2.47, "magnetic_order": "ferromagnetic", "kind_of_order_is_decided_in_this_method": false}, "notes_on_the_results": {"notes": ["Both edges belong to the majority spin.", "The gap with spin–orbit coupling is HSE06's, less the 0.40 eV that the coupling takes from the gap in r²SCAN+rVV10 on this structure.", "The remaining notes are on the crystal's structure and ground state.", "The magnetic order is undecided, since the lowest states are too close to rank with confidence. The spins lie 8.3 Å or more apart and hardly couple, so they would be paramagnetic at all but the lowest temperatures."]}, "run_times": {"this_property": ["HSE06 single point with band energies (10 atoms, 20 k-points, bands at 5 k-points, spin-polarised): 63 s on 16 vCPUs (Intel Xeon)."]}}